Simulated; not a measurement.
{"material": "Ni(001) on CaO(001) (rock salt structure)", "family": "metal films on oxides and halides", "design": {"metal": "Ni(001)", "substrate": "CaO(001)"}, "interface": "Ni(001) on CaO(001) (rock salt structure)", "metal_structure": "fcc", "model": "A clean film on a clean face, at 0 K. It is strained to a common cell with at least six of its atoms to a layer, and never to a smaller one or a multiple of that, even where the two lattices match, so it usually meets the face at many different sites. The work of adhesion is the work to part them, or twice the metal's surface energy if that is less. The contact angle follows from it by the Young–Dupré equation.", "method": "r²SCAN+rVV10 with PAW at 450 eV, in the DFT code. The learned potential PET-MAD searched for the face's reconstruction and the film's placing, and DFT relaxed the lowest that it found, with the ceramic's lower half held and the film's outer layers rigid. There is no dipole correction. Each material's crystal and surface energy, and an insulator's band edges, were calculated once beforehand, and aren't among this design's timed runs.", "check_against_measurements": {"summary": "The work of adhesion was compared with published wetting, mostly read at second hand (Harding 1970, Ogino 1973, Li 1992, Gladkikh 2015, and others). Nearly all is of liquid drops, whose works were divided by 0.78, the median ratio of the liquids' measured tensions to the calculated surface energies. On 46 pairs, changes were 0.73 J/m² off, against 0.84 for predicting none, but changes of substrate alone were no better than predicting none, and Fe, Co and Ni on silica came out about 1 J/m² too low. So the least change is supported only for a change of metal. A single contact angle, fitted to all pairs, does better, at 0.60. Pairs that reacted in the laboratory were left out, though some are allowed here, such as Ti on MgO. The angle was not scored, and the height and the barrier are unchecked. Three pairs that were found later, on Y₂O₃ and BaTiO₃, were missed by 0.4 to 0.6 J/m², and leave those figures nearly as they are. Only 16 of the listed crystals were compared, so the rest are unchecked, as are films of Sb, Bi and compounds.", "properties": {"work of adhesion": {"bar": "missed, with an error in a change of 0.73 J/m² where at most 0.45 was allowed, and 73% of signs right where 80% were needed", "least_change_taken_as_resolved": "0.8 J/m²"}}, "failed": {"a work of adhesion's change between two substrates": "an error in a change of 0.68 J/m², against a bar of 0.45 and 0.60 for predicting no change"}}, "warnings": ["The pair was screened for reactions by a potential with no spin, which can miss this metal's."], "work_of_adhesion_J_per_m2": 1.14, "work_to_part_J_per_m2": 1.14, "work_to_part_before_sides_relax_J_per_m2": 1.75, "work_to_part_by_PET_MAD_J_per_m2": 0.8, "given_back_as_sides_relax_J_per_m2": {"film": 0.47, "ceramic": 0.13}, "contact_angle_degrees": 127, "metal_surface_energy_J_per_m2": 2.91, "ceramic_surface_energy_mean_of_both_faces_J_per_m2": 0.93, "first_layer_above_highest_ceramic_atom_angstrom": 2.35, "first_layer_to_nearest_ceramic_atom": {"Ni–Ca": {"least_angstrom": 2.73, "mean_angstrom": 2.89, "film_atoms": 17, "film_atoms_near_the_least": 16, "near_means_within_angstrom": 0.35}, "Ni–O": {"least_angstrom": 2.04, "mean_angstrom": 2.8, "film_atoms": 17, "film_atoms_near_the_least": 6, "near_means_within_angstrom": 0.35}}, "in_the_top_angstrom_of_a_cell_of_the_bare_face": "1 Ca and 1 O", "area_angstrom2": 102.8, "film_principal_strains": [0.0033, 0.0033], "angle_as_laid_between_film_shortest_in_plane_bond_and_face_shortest_repeat_degrees": 14.0, "k_mesh": [3, 3, 1], "electron_barrier_with_HSE06_edges_eV": 2.56, "ceramic_HSE06_gap_on_its_mesh_eV": 5.31, "barrier_range_over_the_middle_atoms_eV": 0.61, "barrier_definition": "The bulk's HSE06 conduction edge, lined up on the electrostatic potential at the slab's middle atoms, less the slab's r²SCAN+rVV10 Fermi level. The range is the span of those atoms' line-ups. That span is between single sites of a thin, relaxed slab, and isn't the mean's error. In 173 test designs the innermost atoms alone moved the mean by at most about 0.25 eV.", "bulk_HSE06_and_r2SCAN_edges_seconds_on_16_CPUs": 8, "structure_relaxed_by_PET_MAD": {"cell_angstrom": [[10.139, 0.0, 0.0], [0.0, 10.139, 0.0], [0.0, 0.0, 25.788]], "elements": ["Ca", "Ca", "Ca", "Ca", "Ca", "Ca", "Ca", "Ca", "Ca", "O", "O", "O", "O", "O", "O", "O", "O", "O", "Ca", "Ca", "Ca", "Ca", "Ca", "Ca", "Ca", "Ca", "Ca", "O", "O", "O", "O", "O", "O", "O", "O", "O", "Ca", "Ca", "Ca", "Ca", "Ca", "Ca", "Ca", "Ca", "Ca", "O", "O", "O", "O", "O", "O", "O", "O", "O", "Ca", "Ca", "Ca", "Ca", "Ca", "Ca", "Ca", "Ca", "Ca", "O", "O", "O", "O", "O", "O", "O", "O", "O", "Ni", "Ni", "Ni", "Ni", "Ni", "Ni", "Ni", "Ni", "Ni", "Ni", "Ni", "Ni", "Ni", "Ni", "Ni", "Ni", "Ni", "Ni", "Ni", "Ni", "Ni", "Ni", "Ni", "Ni", "Ni", "Ni", "Ni", "Ni", "Ni", "Ni", "Ni", "Ni", "Ni", "Ni", "Ni", "Ni", "Ni", "Ni", "Ni", "Ni", "Ni", "Ni", "Ni", "Ni", "Ni", "Ni", "Ni", "Ni", "Ni", "Ni", "Ni", "Ni", "Ni", "Ni", "Ni", "Ni", "Ni", "Ni", "Ni", "Ni", "Ni", "Ni", "Ni", "Ni", "Ni", "Ni", "Ni", "Ni"], "positions_angstrom": [[1.69, 1.689, 5.5], [1.69, 5.069, 5.5], [1.69, 8.449, 5.5], [5.07, 1.689, 5.5], [5.07, 5.069, 5.5], [5.07, 8.449, 5.5], [8.45, 1.689, 5.5], [8.45, 5.069, 5.5], [8.45, 8.449, 5.5], [0.0, 3.379, 5.522], [0.0, 6.759, 5.522], [0.0, 10.139, 5.522], [3.38, 3.379, 5.522], [3.38, 6.759, 5.522], [3.38, 10.139, 5.522], [6.76, 3.379, 5.522], [6.76, 6.759, 5.522], [6.76, 10.139, 5.522], [0.0, 0.0, 7.859], [0.0, 3.38, 7.859], [0.0, 6.76, 7.859], [3.38, 0.0, 7.859], [3.38, 3.38, 7.859], [3.38, 6.76, 7.859], [6.76, 0.0, 7.859], [6.76, 3.38, 7.859], [6.76, 6.76, 7.859], [1.69, 1.69, 7.859], [1.69, 5.07, 7.859], [1.69, 8.45, 7.859], [5.07, 1.69, 7.859], [5.07, 5.07, 7.859], [5.07, 8.45, 7.859], [8.45, 1.69, 7.859], [8.45, 5.07, 7.859], [8.45, 8.45, 7.859], [1.688, 1.704, 10.268], [1.691, 5.064, 10.242], [1.707, 8.452, 10.262], [5.073, 1.692, 10.238], [5.066, 5.066, 10.27], [5.061, 8.453, 10.227], [8.444, 1.681, 10.281], [8.44, 5.081, 10.283], [8.458, 8.446, 10.275], [-0.04, 3.365, 10.315], [-0.009, 6.78, 10.292], [0.011, 0.002, 10.28], [3.384, 3.379, 10.265], [3.382, 6.756, 10.263], [3.336, 0.018, 10.264], [6.784, 3.404, 10.299], [6.77, 6.747, 10.284], [6.8, -0.009, 10.272], [0.035, -0.007, 12.633], [-0.011, 3.426, 12.726], [0.073, 6.728, 12.692], [3.448, 0.034, 12.675], [3.382, 3.368, 12.69], [3.374, 6.75, 12.684], [6.694, -0.028, 12.685], [6.747, 3.343, 12.707], [6.688, 6.83, 12.674], [1.628, 1.702, 12.772], [1.702, 5.054, 12.481], [1.729, 8.515, 12.758], [5.086, 1.713, 12.485], [5.082, 5.056, 12.8], [5.041, 8.443, 12.464], [8.465, 1.587, 12.784], [8.353, 5.149, 12.795], [8.558, 8.438, 12.761], [15.312, 5.005, 14.776], [12.956, 4.352, 15.269], [10.604, 3.834, 15.358], [8.234, 3.231, 15.275], [15.987, 2.526, 15.229], [14.742, 7.395, 15.22], [12.4, 6.669, 15.304], [10.091, 6.201, 15.344], [7.977, 5.464, 14.742], [14.196, 9.729, 15.326], [11.802, 8.839, 14.718], [9.036, 8.531, 14.707], [17.036, 7.959, 15.262], [13.681, 1.966, 15.27], [11.452, 11.717, 14.73], [8.623, 11.197, 14.734], [16.534, 10.32, 15.372], [16.833, 4.117, 16.769], [14.511, 3.525, 16.83], [12.106, 2.811, 16.854], [9.751, 2.184, 16.778], [7.375, 1.697, 16.865], [16.292, 6.379, 16.764], [13.956, 5.857, 16.839], [11.519, 5.277, 16.949], [9.058, 4.7, 16.891], [15.664, 8.806, 16.936], [13.22, 8.248, 16.852], [10.848, 7.804, 16.793], [8.484, 7.077, 16.788], [15.054, 11.241, 16.933], [12.553, 10.583, 16.75], [10.275, 10.061, 16.357], [8.028, 9.463, 16.791], [15.372, 4.968, 18.555], [12.986, 4.372, 18.555], [10.601, 3.775, 18.555], [8.215, 3.179, 18.555], [15.968, 2.582, 18.555], [14.776, 7.354, 18.555], [12.39, 6.757, 18.555], [10.004, 6.161, 18.555], [7.618, 5.564, 18.555], [14.179, 9.739, 18.555], [11.793, 9.143, 18.555], [9.408, 8.546, 18.555], [17.161, 7.95, 18.555], [13.583, 1.986, 18.555], [11.197, 11.529, 18.555], [8.811, 10.932, 18.555], [16.565, 10.336, 18.555], [16.863, 4.073, 20.288], [14.478, 3.477, 20.288], [12.092, 2.88, 20.288], [9.706, 2.284, 20.288], [7.32, 1.688, 20.288], [16.267, 6.459, 20.288], [13.881, 5.862, 20.288], [11.495, 5.266, 20.288], [9.11, 4.67, 20.288], [15.67, 8.845, 20.288], [13.285, 8.248, 20.288], [10.899, 7.652, 20.288], [8.513, 7.055, 20.288], [15.074, 11.23, 20.288], [12.688, 10.634, 20.288], [10.302, 10.038, 20.288], [7.917, 9.441, 20.288]]}, "structure_relaxed_by_DFT": {"cell_angstrom": [[10.139, 0.0, 0.0], [0.0, 10.139, 0.0], [0.0, 0.0, 25.788]], "elements": ["Ca", "Ca", "Ca", "Ca", "Ca", "Ca", "Ca", "Ca", "Ca", "O", "O", "O", "O", "O", "O", "O", "O", "O", "Ca", "Ca", "Ca", "Ca", "Ca", "Ca", "Ca", "Ca", "Ca", "O", "O", "O", "O", "O", "O", "O", "O", "O", "Ca", "Ca", "Ca", "Ca", "Ca", "Ca", "Ca", "Ca", "Ca", "O", "O", "O", "O", "O", "O", "O", "O", "O", "Ca", "Ca", "Ca", "Ca", "Ca", "Ca", "Ca", "Ca", "Ca", "O", "O", "O", "O", "O", "O", "O", "O", "O", "Ni", "Ni", "Ni", "Ni", "Ni", "Ni", "Ni", "Ni", "Ni", "Ni", "Ni", "Ni", "Ni", "Ni", "Ni", "Ni", "Ni", "Ni", "Ni", "Ni", "Ni", "Ni", "Ni", "Ni", "Ni", "Ni", "Ni", "Ni", "Ni", "Ni", "Ni", "Ni", "Ni", "Ni", "Ni", "Ni", "Ni", "Ni", "Ni", "Ni", "Ni", "Ni", "Ni", "Ni", "Ni", "Ni", "Ni", "Ni", "Ni", "Ni", "Ni", "Ni", "Ni", "Ni", "Ni", "Ni", "Ni", "Ni", "Ni", "Ni", "Ni", "Ni", "Ni", "Ni", "Ni", "Ni", "Ni", "Ni"], "positions_angstrom": [[1.69, 1.689, 5.5], [1.69, 5.069, 5.5], [1.69, 8.449, 5.5], [5.07, 1.689, 5.5], [5.07, 5.069, 5.5], [5.07, 8.449, 5.5], [8.45, 1.689, 5.5], [8.45, 5.069, 5.5], [8.45, 8.449, 5.5], [0.0, 3.379, 5.522], [0.0, 6.759, 5.522], [0.0, 10.139, 5.522], [3.38, 3.379, 5.522], [3.38, 6.759, 5.522], [3.38, 10.139, 5.522], [6.76, 3.379, 5.522], [6.76, 6.759, 5.522], [6.76, 10.139, 5.522], [0.0, 0.0, 7.859], [0.0, 3.38, 7.859], [0.0, 6.76, 7.859], [3.38, 0.0, 7.859], [3.38, 3.38, 7.859], [3.38, 6.76, 7.859], [6.76, 0.0, 7.859], [6.76, 3.38, 7.859], [6.76, 6.76, 7.859], [1.69, 1.69, 7.859], [1.69, 5.07, 7.859], [1.69, 8.45, 7.859], [5.07, 1.69, 7.859], [5.07, 5.07, 7.859], [5.07, 8.45, 7.859], [8.45, 1.69, 7.859], [8.45, 5.07, 7.859], [8.45, 8.45, 7.859], [1.686, 1.702, 10.256], [1.692, 5.066, 10.219], [1.706, 8.454, 10.251], [5.072, 1.695, 10.219], [5.066, 5.067, 10.264], [5.061, 8.454, 10.21], [8.445, 1.682, 10.263], [8.438, 5.08, 10.27], [8.46, 8.446, 10.259], [-0.035, 3.367, 10.297], [-0.006, 6.777, 10.278], [0.008, -0.0, 10.267], [3.38, 3.377, 10.254], [3.38, 6.759, 10.254], [3.347, 0.016, 10.252], [6.781, 3.394, 10.286], [6.768, 6.755, 10.271], [6.793, -0.008, 10.262], [0.026, -0.008, 12.601], [-0.012, 3.424, 12.679], [0.067, 6.725, 12.646], [3.449, 0.035, 12.629], [3.369, 3.375, 12.64], [3.373, 6.761, 12.644], [6.704, -0.023, 12.64], [6.74, 3.339, 12.665], [6.701, 6.828, 12.629], [1.622, 1.689, 12.73], [1.701, 5.057, 12.452], [1.719, 8.525, 12.724], [5.078, 1.716, 12.464], [5.082, 5.061, 12.735], [5.048, 8.443, 12.452], [8.47, 1.592, 12.751], [8.351, 5.138, 12.731], [8.561, 8.44, 12.733], [15.277, 4.997, 14.774], [12.96, 4.344, 15.267], [10.598, 3.825, 15.339], [8.225, 3.228, 15.302], [16.003, 2.547, 15.249], [14.745, 7.384, 15.236], [12.413, 6.675, 15.314], [10.091, 6.202, 15.333], [7.986, 5.47, 14.736], [14.18, 9.732, 15.309], [11.859, 8.873, 14.751], [9.088, 8.478, 14.753], [17.057, 7.932, 15.278], [13.679, 1.984, 15.278], [11.436, 11.732, 14.754], [8.595, 11.16, 14.779], [16.524, 10.315, 15.346], [16.848, 4.131, 16.795], [14.517, 3.516, 16.85], [12.096, 2.828, 16.867], [9.742, 2.199, 16.789], [7.359, 1.682, 16.882], [16.27, 6.394, 16.797], [13.938, 5.839, 16.858], [11.514, 5.267, 16.949], [9.078, 4.706, 16.898], [15.66, 8.821, 16.932], [13.237, 8.255, 16.868], [10.87, 7.77, 16.81], [8.494, 7.065, 16.817], [15.063, 11.234, 16.932], [12.582, 10.602, 16.767], [10.283, 10.048, 16.452], [7.997, 9.455, 16.798], [15.374, 4.968, 18.598], [12.988, 4.372, 18.598], [10.602, 3.775, 18.598], [8.216, 3.179, 18.598], [15.97, 2.582, 18.598], [14.777, 7.354, 18.598], [12.391, 6.757, 18.598], [10.006, 6.161, 18.598], [7.62, 5.565, 18.598], [14.181, 9.74, 18.598], [11.795, 9.143, 18.598], [9.409, 8.547, 18.598], [17.163, 7.95, 18.598], [13.584, 1.986, 18.598], [11.198, 11.529, 18.598], [8.813, 10.932, 18.598], [16.566, 10.336, 18.598], [16.865, 4.073, 20.332], [14.479, 3.477, 20.332], [12.093, 2.881, 20.332], [9.708, 2.284, 20.332], [7.322, 1.688, 20.332], [16.268, 6.459, 20.332], [13.882, 5.863, 20.332], [11.497, 5.266, 20.332], [9.111, 4.67, 20.332], [15.672, 8.845, 20.332], [13.286, 8.248, 20.332], [10.9, 7.652, 20.332], [8.515, 7.056, 20.332], [15.075, 11.231, 20.332], [12.69, 10.634, 20.332], [10.304, 10.038, 20.332], [7.918, 9.441, 20.332]]}, "run_times": ["search of a film's placings with PET-MAD (140 atoms): 74 s on 16 vCPUs (Intel Xeon).", "r²SCAN+rVV10 relaxation of a slab (140 atoms): 727 s on 60 vCPUs (Intel Xeon).", "r²SCAN+rVV10 relaxation of a slab, 5 runs (68 to 72 atoms): 63 to 4,811 s each on 16 vCPUs (AMD EPYC, Intel Xeon).", "r²SCAN+rVV10 levels of a slab (140 atoms): 345 s on 60 vCPUs (Intel Xeon)."]}